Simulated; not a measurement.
{"formula": "Li4Sn3V5O16", "space_group": "P1", "property": "magnetic ground state among collinear orders", "method": {"name": "r²SCAN+U (U = 1 eV on V)", "program": "dft", "known_error": "On oxides and halides with a U in our tests, it told rightly whether a magnet has a net moment or is an antiferromagnet in 158 of 184, missed measured ordered moments by 0.3 μB on average, and gave an order to 10 of 11 that really have none. Its competing phases and elements may have used any of our builds. Put on one zero, their energies agreed within 0.13 meV per atom in nine of ten, but about one magnetic run in fifty ended in another state."}, "notes": ["The moments are spins alone, and a site's is that within a sphere whose radius is about 0.4 of its atom's shortest bond.", "A label such as V1 counts that element's sites, in the structure's order.", "The values with spin–orbit coupling rest on a further run, with no atom moved and the spins started along c. All the others leave it out.", "In our tests on oxides, the gap in r²SCAN with a U missed measured ones by 0.5 eV on average, and was about as often too wide as too narrow."], "caution": "Some of these results are doubtful; see the notes after them.", "values": {"magnetic_order": "ferromagnetic", "kind_of_order_is_decided_in_this_method": false, "net_moment_μB_per_formula_unit": 9.0, "magnetisation_T": 0.35, "site_moments_μB": {"V1": 0.87, "V2": 1.6, "V3": 1.49, "V4": 1.58, "V5": 1.56, "O8": -0.06, "O15": -0.05}, "with_spin_orbit": {"sizes_of_spin_moments_μB": {"V": {"from": 0.87, "to": 1.6}}, "net_spin_moment_μB_per_formula_unit": 9.0}, "without_it_on_the_same_k_points": {"sizes_of_spin_moments_μB": {"V": {"from": 0.87, "to": 1.6}}, "net_spin_moment_μB_per_formula_unit": 9.0}, "list_of_orders": [{"order": "spins opposed in none of the V1–V3 pairs at 2.92 Å, none of the V1–V2 pairs at 3.07 Å, none of the V4–V5 pairs at 3.11 Å, all of the V1–V4 pairs at 3.63 Å, none of the V3–V4 pairs at 3.66 Å, all at 3.69 Å and none of the V1–V4 pairs at 3.84 Å", "energy_meV_per_magnetic_atom": -0.6}, {"order": "spins opposed in none of the V1–V3 pairs at 2.92 Å, none of the V1–V2 pairs at 3.07 Å, none of the V4–V5 pairs at 3.11 Å, none of the V1–V4 pairs at 3.63 Å, all of the V3–V4 pairs at 3.66 Å, none at 3.69 Å and all of the V1–V4 pairs at 3.84 Å", "energy_meV_per_magnetic_atom": -0.3}, {"order": "spins opposed in none of the V1–V3 pairs at 2.92 Å, none of the V1–V2 pairs at 3.07 Å, all of the V4–V5 pairs at 3.11 Å, none of the V1–V4 pairs at 3.63 Å, none of the V3–V4 pairs at 3.66 Å, none at 3.69 Å and none of the V1–V4 pairs at 3.84 Å", "energy_meV_per_magnetic_atom": 0.0}, {"order": "parallel spins", "energy_meV_per_magnetic_atom": 0}, {"order": "spins opposed in all of the V1–V3 pairs at 2.92 Å, none of the V1–V2 pairs at 3.07 Å, none of the V4–V5 pairs at 3.11 Å, none of the V1–V4 pairs at 3.63 Å, all of the V3–V4 pairs at 3.66 Å, all at 3.69 Å and none of the V1–V4 pairs at 3.84 Å", "energy_meV_per_magnetic_atom": 7.3}]}, "structure": {"cell": {"a": 6.006, "b": 6.053, "c": 9.565, "alpha": 89.56, "beta": 89.8, "gamma": 60.39}, "sites": [["Li", "1a", 0, 0, 0], ["Li", "1a", 0.0214, 0.9793, 0.4906], ["Li", "1a", 0.3497, 0.3, 0.5925], ["Li", "1a", 0.6931, 0.6099, 0.099], ["Sn", "1a", 0.1866, 0.6196, 0.2766], ["Sn", "1a", 0.3525, 0.8027, 0.7771], ["Sn", "1a", 0.8457, 0.8031, 0.7775], ["V", "1a", 0.2143, 0.1135, 0.2729], ["V", "1a", 0.3513, 0.2952, 0.0025], ["V", "1a", 0.6873, 0.1371, 0.2832], ["V", "1a", 0.6895, 0.6302, 0.5006], ["V", "1a", 0.8445, 0.3111, 0.7754], ["O", "1a", 0.0143, 0.9739, 0.6733], ["O", "1a", 0.0303, 0.9639, 0.1814], ["O", "1a", 0.0645, 0.4262, 0.1477], ["O", "1a", 0.1711, 0.145, 0.8887], ["O", "1a", 0.1742, 0.6515, 0.8988], ["O", "1a", 0.3448, 0.2901, 0.3901], ["O", "1a", 0.3531, 0.7991, 0.3912], ["O", "1a", 0.4873, -0.0011, 0.1568], ["O", "1a", 0.5071, 0.4267, 0.149], ["O", "1a", 0.5332, 0.9367, 0.6456], ["O", "1a", 0.5394, 0.4878, 0.6474], ["O", "1a", 0.6802, 0.6387, 0.8938], ["O", "1a", 0.6851, 0.143, 0.8903], ["O", "1a", 0.8505, 0.8062, 0.3921], ["O", "1a", 0.8707, 0.2839, 0.3797], ["O", "1a", 0.9743, 0.4891, 0.6479]], "relaxed_in": "r²SCAN+U (U = 1 eV on V)", "starting_structure": "a calculated one from the Materials Project"}, "ground_state": {"method": "r²SCAN+U", "program": "dft", "energy_above_hull_meV_per_atom": 60}, "notes_on_the_results": {"notes": ["By their coarse meshes of k-points, the list's energies can be several meV off.", "The magnetic order is undecided, since the lowest states are too close to rank with confidence. One of them has opposed spins and no net moment, and the values are for another.", "No state is clearly lower than this one, of those found from 44 collinear starts. The list's distances and energies, per V, are from rougher runs with fewer k-points, on the structure relaxed from parallel spins. With the full k-points, and relaxed only where that promised a gain, the best other state lies 0.6 meV per V lower. That is so slight that parallel spins are shown by convention. The gap depends on the order: in r²SCAN+U and on the same k-points, another state, with opposed spins and no net moment, has a gap that is 0.06 eV wider. In the rougher runs, an opposed order at +1.3 meV per V has a gap in r²SCAN+U that is 0.16 eV wider than parallel spins'. The list leaves out further states, from +0.3 up.", "The electrons with a U may settle in several states, and this is the lowest that a search found in this cell."]}}